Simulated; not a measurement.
{"title": "Si dissolved in RuTi", "series": ["Guests in RuTi, on the Ru site", "Guests in RuTi, on the Ti site", "Si in intermetallic compounds, on a host atom's site"], "method": "Plane-wave PAW DFT in our DFT code, in a neutral periodic cell of the ideal crystal, of fixed size, at 0 K, with no zero-point energy or spin–orbit coupling. The learned potential PET-OMat-S 1.0 proposed starting structures, and gives none of the values. r²SCAN relaxed them with quicker settings: a 2×2×2 k-mesh, a smearing of 0.2 eV, coarser grids, larger cores for a host's late metals, and plane waves that fade out around 390 eV. r²SCAN's energies are single points at those structures, on a 5×5×5 mesh (interpolated from a coarser one) with that cutoff at 450 eV and a search for lower electronic and magnetic states, and are extrapolated from a smearing of 0.1 eV to none. PBEsol, RPBE and optB86b-vdW gave single points on the coarse mesh, with spin only where r²SCAN has moments and with those structures stretched to each one's own lattice, and take r²SCAN's correction for the mesh.", "definitions": "A solution energy is that of putting one guest atom in the crystal, and is positive where that costs energy. The guest comes from diamond-cubic Si. A removed host atom goes to a reservoir at either of two limits. Each is where the host meets that pure element (hexagonal close-packed Ru; hexagonal close-packed Ti) or, if that comes first, where the other element's vacancies cost nothing. Each method has its own limits, which are named as in r²SCAN. These are outer bounds, which ignore antisites, the host's other compounds and any that the guest would form. A relaxation volume is by how much the defect would swell a free crystal, from the cell's pressure. The strain energy is roughly what that swelling would take off the solution energy, and hasn't been taken off. A route's highest saddle includes the making of any vacancy, and so is its activation energy in equilibrium, along its easiest direction. Routes and sites that aren't listed aren't compared, and may be lower.", "known_errors": "These solution energies haven't been checked against measurements. In compounds, activation energies were on average 51% off the measured ones, and 9 of 10 were too high. That misses our mark for the values. In tests, a final mesh 1.6 times as dense moved 9 solution energies by 0.03 eV on average (0.9% of their size, and 0.06 eV at most). Cells of twice the size moved 15 solution energies by 0.05 eV on average (1.4% of their size, and 0.19 eV at most). VASP in our DFT code's place moved 9 solution energies by 0.01 eV on average (0.3% of their size, and 0.03 eV at most).", "doubts": ["Some of these results are doubtful; see the notes after them."], "host": {"name": "RuTi", "structure": "CsCl type", "space_group": "Pm-3m (221)", "r²SCAN lattice constants, Å": [3.066, 3.066, 3.066], "r²SCAN bulk modulus, GPa": 229, "supercell": "108 sites, at least 13.01 Å from their images", "formation energy, eV per atom": {"r²SCAN": -0.85, "PBEsol": -0.75, "RPBE": -0.74, "optB86b-vdW": -0.76}, "r²SCAN mean Bader charges, e": {"Ru": -1.45, "Ti": 1.45}, "r²SCAN chemical potentials, in eV from the pure elements'": {"Ru-rich": {"Ru": 0.0, "Ti": -1.7}, "Ti-rich": {"Ru": -1.7, "Ti": 0.0}}}, "sites": {"on the Ru site": {"solution energy, eV": {"against pure Ru": {"r²SCAN": 1.07, "PBEsol": 0.66, "RPBE": 0.88, "optB86b-vdW": 0.87}, "Ru-rich": {"r²SCAN": 1.07, "PBEsol": 0.66, "RPBE": 0.88, "optB86b-vdW": 0.87}, "Ti-rich": {"r²SCAN": -0.63, "PBEsol": -0.85, "RPBE": -0.6, "optB86b-vdW": -0.65}}, "agreement": "r²SCAN, PBEsol, RPBE and optB86b-vdW put its value against pure Ru from 0.66 to 1.07 eV, a spread of 38% of r²SCAN's value.", "in r²SCAN": {"guest's nearest atoms' distances, Å": {"Ti": [2.69, 2.69, 2.69, 2.69, 2.69, 2.69, 2.69, 2.69], "Ru": [3.02, 3.03, 3.03, 3.03, 3.03, 3.03]}, "guest's Bader charge, e": -1.12, "guest's Bader volume, Å³": 18.4, "guest's moment, μB": 0.0, "relaxation volume, Å³": 0.0, "those distances in the perfect crystal, Å": {"Ti": [2.66, 2.66, 2.66, 2.66, 2.66, 2.66, 2.66, 2.66], "Ru": [3.07, 3.07, 3.07, 3.07, 3.07, 3.07]}, "guest's distance from the site, Å": 0.0, "largest move of a host atom, Å": 0.04, "strain energy of the fixed cell, eV": 0.0, "atoms around the guest (x y z from it, Å)": "Ti -1.55 -1.55 1.55; Ti 1.55 -1.55 1.55; Ti -1.55 1.56 1.55; Ti -1.55 -1.55 -1.55; Ti 1.55 -1.55 -1.55; Ti 1.55 1.56 1.55; Ti -1.55 1.56 -1.55; Ti 1.55 1.56 -1.55; Ru 0.00 0.00 3.02; Ru 0.00 -3.03 0.00; Ru -3.03 0.00 0.00; Ru 0.00 0.00 -3.03; Ru 3.03 0.00 0.00; Ru 0.00 3.03 0.00"}}, "on the Ti site": {"solution energy, eV": {"against pure Ti": {"r²SCAN": -0.16, "PBEsol": -0.4, "RPBE": -0.16, "optB86b-vdW": -0.17}, "Ru-rich": {"r²SCAN": -1.86, "PBEsol": -1.91, "RPBE": -1.64, "optB86b-vdW": -1.69}, "Ti-rich": {"r²SCAN": -0.16, "PBEsol": -0.4, "RPBE": -0.16, "optB86b-vdW": -0.17}}, "agreement": "r²SCAN, PBEsol, RPBE and optB86b-vdW put its value against pure Ti from -0.40 to -0.16 eV, a spread of 150% of r²SCAN's value.", "in r²SCAN": {"guest's nearest atoms' distances, Å": {"Ru": [2.63, 2.63, 2.63, 2.63, 2.63, 2.63, 2.63, 2.63], "Ti": [3.02, 3.02, 3.02, 3.02, 3.02, 3.02]}, "guest's Bader charge, e": 0.15, "guest's Bader volume, Å³": 12.8, "guest's moment, μB": 0.0, "relaxation volume, Å³": -4.6, "those distances in the perfect crystal, Å": {"Ru": [2.66, 2.66, 2.66, 2.66, 2.66, 2.66, 2.66, 2.66], "Ti": [3.07, 3.07, 3.07, 3.07, 3.07, 3.07]}, "guest's distance from the site, Å": 0.0, "largest move of a host atom, Å": 0.04, "strain energy of the fixed cell, eV": 0.01, "atoms around the guest (x y z from it, Å)": "Ru 1.52 -1.52 -1.52; Ru 1.52 -1.52 1.52; Ru 1.52 1.52 -1.52; Ru -1.52 -1.52 -1.52; Ru -1.52 -1.52 1.52; Ru -1.52 1.52 1.52; Ru 1.52 1.52 1.52; Ru -1.52 1.52 -1.52; Ti 3.02 0.00 0.00; Ti 0.00 0.00 3.02; Ti 0.00 -3.02 0.00; Ti 0.00 3.02 0.00; Ti 0.00 0.00 -3.02; Ti -3.02 0.00 0.00"}}}, "compared": {"Ru-rich": {"lowest of these sites": {"r²SCAN": "Ti site", "PBEsol": "Ti site", "RPBE": "Ti site", "optB86b-vdW": "Ti site"}, "each route's highest saddle over the guest on its lowest site, eV": {"by Ru vacancies": {"r²SCAN": 9.64, "PBEsol": 9.1, "RPBE": 8.57, "optB86b-vdW": 8.96}, "by Ti vacancies": {"r²SCAN": 4.89, "PBEsol": 4.92, "RPBE": 4.43, "optB86b-vdW": 4.6}}, "lowest of these routes": {"r²SCAN": "by Ti vacancies", "PBEsol": "by Ti vacancies", "RPBE": "by Ti vacancies", "optB86b-vdW": "by Ti vacancies"}}, "Ti-rich": {"lowest of these sites": {"r²SCAN": "Ru site", "PBEsol": "Ru site", "RPBE": "Ru site", "optB86b-vdW": "Ru site"}, "each route's highest saddle over the guest on its lowest site, eV": {"by Ru vacancies": {"r²SCAN": 5.01, "PBEsol": 5.02, "RPBE": 4.57, "optB86b-vdW": 4.86}, "by Ti vacancies": {"r²SCAN": 7.05, "PBEsol": 6.88, "RPBE": 6.35, "optB86b-vdW": 6.62}}, "lowest of these routes": {"r²SCAN": "by Ru vacancies", "PBEsol": "by Ru vacancies", "RPBE": "by Ru vacancies", "optB86b-vdW": "by Ru vacancies"}}}, "notes_on_the_results": {"doubts": ["The route by Ru vacancies has doubts, which its own record lists.", "The route by Ti vacancies has doubts, which its own record lists."]}, "run_times": ["r²SCAN relaxation of the perfect supercell, in our DFT code (108 atoms): 68 s on 16 vCPUs (AMD EPYC).", "r²SCAN single points at the full cutoff, on the fine mesh with a search for lower electronic states, and on the coarse mesh, in our DFT code, 3 runs (108 atoms): 961 to 1,931 s each on 16 vCPUs (AMD EPYC, Intel Xeon).", "single points in PBEsol, RPBE, optB86b-vdW, in our DFT code, 3 runs (108 atoms): 217 to 1,089 s each on 8 vCPUs (AMD EPYC, Intel Xeon).", "relaxations of a reference crystal or molecule in each functional, in our DFT code, 8 runs (2 to 8 atoms): 6 to 13 s each on 8 vCPUs (AMD EPYC).", "a search for single sites' forms with the learned potential PET-OMat-S 1.0, which only proposes structures, 2 runs (108 atoms): 46 to 50 s each on 4 vCPUs (AMD EPYC).", "r²SCAN relaxations of one site, in our DFT code, 2 runs (108 atoms): 142 to 251 s each on 8 vCPUs (Intel Xeon)."]}